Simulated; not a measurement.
{"formula": "CaGeO3", "space_group": "Pnma", "property": "a first look at the mean thermal expansion and, from orthorhombic up, each axis's", "method": {"name": "quasi-harmonic phonons in a learned potential, starting from the crystal as relaxed in r²SCAN", "program": "the learned potential PET-OMAD", "settings": {"potential": "PET-OMAD"}, "run_in": "PET-OMAD", "by_quantity": ["bulk modulus: PET-OMAD, Reuss's bound at 300 K, on a structure that the potential relaxed and DFT didn't", "Grüneisen parameter: PET-OMAD, quasi-harmonic to first order, on a structure that the potential relaxed and DFT didn't, at 300 K", "heat capacity: PET-OMAD, quasi-harmonic to first order, at constant pressure, on a structure that the potential relaxed and DFT didn't, at 300 K", "linear thermal expansion: PET-OMAD, quasi-harmonic to first order, on a structure that the potential relaxed and DFT didn't, at 300 K; a mean over directions", "mean linear thermal expansion: PET-OMAD, quasi-harmonic to first order, on a structure that the potential relaxed and DFT didn't; a mean over directions"], "in_general": "The potential, not DFT, relaxes the crystal, whose phonons are calculated with it pulled and pushed. Grüneisen's relation gives the expansion, at the volume of 0 K. A potential's phonons can change erratically with strain. Which axis expands most is often wrong. The potential gives the forces and stresses. Our own scripts relax the crystal and take its compliance and force constants by finite differences, phonopy interpolates those, and the scripts sum over the modes.", "caveats": ["In our test PET-OMAD ranked the axes rightly for only 11 of 22 crystals. It leaves out electrons, spins, defects, melting and other changes of phase, and any anharmonicity beyond the modes' shift with strain.", "This first-order formula was chosen here over the full quasi-harmonic one because it matched measured expansions better, and this crystal may have been among those compared."]}, "caution": "Some of these results are doubtful; see the notes after them.", "values": {"mean_linear_thermal_expansion_at_300_K_by_a_learned_potential_in_10⁻⁶/K": 9.4, "mean_linear_thermal_expansion_from_300_to_1000_K_by_a_learned_potential_in_10⁻⁶/K": 11.3, "mean_Grüneisen_parameter_at_300_K_by_a_learned_potential": 1.61, "thermal_pressure_coefficient_at_300_K_by_a_learned_potential_in_MPa/K": 5.0, "Reuss_bulk_modulus_at_300_K_by_a_learned_potential_in_GPa": "173.2 (and 183.5 at 0 K without vibrations)", "heat_capacity_at_constant_pressure_at_300_K_by_a_learned_potential_in_J/(K·mol_of_atoms)": 19.8, "thermal_expansion_along_a_at_300_K_by_a_learned_potential_in_10⁻⁶/K": 3.3, "thermal_expansion_along_b_at_300_K_by_a_learned_potential_in_10⁻⁶/K": 13.1, "thermal_expansion_along_c_at_300_K_by_a_learned_potential_in_10⁻⁶/K": 11.9}, "structure": {"cell": {"a": 5.285, "b": 7.449, "c": 5.261}, "sites": [["Ca", "4c", 0.035, 0.25, 0.493], ["Ge", "4a", 0, 0, 0], ["O", "4c", 0.4882, 0.25, 0.5676], ["O", "8d", 0.2145, 0.5351, 0.7136]], "relaxed_in": "r²SCAN", "starting_structure": "a calculated one from the Materials Project"}, "notes_on_the_results": {"notes": ["Thermal expansion, quasi-harmonic to first order, in the learned potential PET-OMAD, which learned PBEsol. The potential itself relaxed the crystal, to 10.39 Å³ per atom, and every value here is for that structure, which DFT didn't relax. The phonons are on a dense mesh, with the crystal pulled and pushed a little. The axes are those of its cell in Pnma, with a = 5.30, b = 7.45 and c = 5.26 Å. The values along them are very unsure: the length of our pulls alone can part two equivalent directions by 10 × 10⁻⁶/K, as it did when hcp Zr was treated as orthorhombic. In our test PET-OMAD ranked the axes rightly for only 11 of 22 crystals. It leaves out electrons, spins, defects, melting and other changes of phase, and any anharmonicity beyond the modes' shift with strain.", "At 300 K the mean linear coefficient is 9.4 × 10⁻⁶/K: 3.3 along a, 13.1 along b and 11.9 along c. The mean coefficient is 3.3 at 100 K, 7.3 at 200 K, 10.5 at 400 K, 11.1 at 500 K, 11.6 at 700 K and 11.9 at 1000 K, and averages 11.3 from 300 to 1000 K. The modes and the stiffness are kept as at 0 K, so a real crystal's coefficient usually rises further when hot.", "At 300 K the coefficient is the mean Grüneisen parameter, 1.61, times the heat capacity, 3.09 J/(K cm³), over three times the bulk modulus, 176.5 GPa by Reuss's bound, all at the volume that zero-point motion gives at 0 K. The first two multiply to the thermal pressure coefficient, by which the pressure rises at fixed volume: 5.00 MPa/K.", "The lowest third of the modes, at 177 cm⁻¹ on average and with 42% of their kinetic energy on Ca, have a Grüneisen parameter of 1.50, and add 3.5 × 10⁻⁶/K to the mean coefficient. For the middle third (321 cm⁻¹, 58% on O) those are 1.60 and 3.3, and for the highest (542 cm⁻¹, 93% on O) 1.82 and 2.7.", "If the cell were held, the thermal pressure would grow by 3.73 along a, 5.76 along b and 5.61 along c, in MPa/K. The compliances that turn that into strain, at the volume of 0 K, are S₁₁ = 4.07, S₂₂ = 4.37, S₃₃ = 4.16, S₁₂ = −1.17, S₁₃ = −0.92 and S₂₃ = −1.38 per TPa.", "Zero-point motion changes the static crystal's volume by +0.95%, and warming to 300 K by a further +0.45%. That takes the bulk modulus from the static crystal's 183.5 GPa to 173.2. The heat capacity at 300 K is 19.5 J/(K·mol of atoms) at constant volume, and 19.8 at constant pressure."], "on_the_method": {"caveats": ["The phonons are on a dense mesh, with the crystal pulled and pushed a little. The axes are those of its cell in Pnma, with a = 5.30, b = 7.45 and c = 5.26 Å. The values along them are very unsure: the length of our pulls alone can part two equivalent directions by 10 × 10⁻⁶/K, as it did when hcp Zr was treated as orthorhombic."]}}, "run_times": {"this_calculation": ["The learned potential PET-OMAD, relaxation (20 atoms): 11 s on 4 vCPUs (AMD EPYC).", "The learned potential PET-OMAD, relaxation, and quasi-harmonic phonons in supercells (20-atom unit cell): 2.9 min on 4 vCPUs (Intel Xeon).", "Together these used 12 vCPU-minutes."]}}